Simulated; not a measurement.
{"formula": "InAsSe3", "space_group": "Cmc2_1", "property": "point defect", "of": {"defect": "interstitial Se"}, "method": {"name": "HSE06 supercell at one k-point, with the atoms held where r²SCAN+rVV10 left them after a search in PBEsol, and corrected for its size", "program": "VASP 6.6.1, with our DFT code for the band gap and the permittivities, and pydefect 0.10.1 for the correction"}, "notes": ["Charges from +4 to −2 were calculated, in a supercell of 50 atoms whose images lie 10.1 Å apart. There, at one mean-value k-point, away from Γ, VASP relaxed 24 defect structures with PBEsol, and then, with r²SCAN+rVV10, the best at each charge that the defect held. A relaxation stops, often at its first step in the second functional, once it is predicted to gain under 4 meV more in the first or 8 meV in the second, and that gain is counted. One that runs out of steps may have up to 50 meV left. The size correction (after Kumagai and Oba) uses a static permittivity of 11 to 65 by axis.", "Only its likeliest places were calculated, so a lower one may have been missed. Only the nearest neighbours are listed, so longer bonds may be left out."], "caution": "Some of these results are doubtful; see the notes after them.", "structure": {"cell": {"a": 3.855, "b": 19.414, "c": 6.598}, "sites": [["In", "4a", 0, 0.162, 0], ["As", "4a", 0, 0.3522, 0.0001], ["Se", "4a", 0, 0.0791, 0.3424], ["Se", "4a", 0, 0.2502, 0.6535], ["Se", "4a", 0, 0.4164, 0.3236]], "relaxed_in": "r²SCAN+rVV10", "starting_structure": "a calculated one from the Alexandria database"}, "values": {"host_band_gap_eV": 1.22, "stable_charges": null, "transition_levels": [{"charges": "+4/+2", "above_valence_band_eV": null, "below_conduction_band_eV": null}, {"charges": "+2/0", "above_valence_band_eV": 0.42, "below_conduction_band_eV": 0.8}]}, "ground_state": {"method": "r²SCAN+rVV10", "program": "our DFT code", "energy_above_hull_meV_per_atom": 4, "magnetic_order": "none"}, "notes_on_the_results": {"notes": ["VASP then ran HSE06 on five of the defect's structures and on the perfect cell, with the atoms held. Those are the states that were stable in r²SCAN or might become so, and the hybrid hasn't tested any other charge. The valence-band top is the perfect cell's highest level, moved by r²SCAN's step from its k-point to the true top, and the gap of 1.2 eV is HSE06's by our DFT code.", "A carrier is widely spread in the hybrid. In so small a cell its exchange with itself and the size correction then make its level too deep, so that isn't settled.", "As the Fermi level rises through the gap, the defect's charge seems to go from +4 to +2, then 0. (+4/+2) isn't settled, and came out 0.05 eV above the valence-band top and 1.17 eV below the conduction-band bottom. It takes more than one electron at once, but there the charge +3 lies 0.09 eV higher, so near that a negative U isn't shown. (+2/0) lies 0.42 eV above the valence-band top and 0.80 eV below the conduction-band bottom. It takes more than one electron at once (negative U), and there the charge +1 lies 0.24 eV higher. No negative state was found to be stable in the gap.", "Counting from the valence-band top, the study from r²SCAN+rVV10's energies, in the same gap, has (+2/0) at 0.34 eV.", "At a charge of 0, it has 2 Se at 2.35 to 2.83 Å and 1 As at 2.39 Å, and one Se atom has moved 1.1 Å away from it. At a charge of +2, it has 2 Se at 2.32 to 2.37 Å. At a charge of +4, it has 3 Se at 2.33 to 2.78 Å.", "At a charge of +4 a carrier has a wide orbital, which in so small a cell gains up to 0.11 eV too much by exchange with itself, so it may be bound that much less.", "That near the valence-band top, and at so high a charge, (+4/+2) may not lie in the gap at all, given the error of the correction for the cell's size. The search stops at a charge of +4, though the defect has more electrons to lose. So a level may be missing where the Fermi level is low.", "The remaining notes are on the crystal's structure and ground state.", "The crystal's relaxation moved far from the starting structure.", "At its size, the gap in r²SCAN+rVV10 is typically 20 to 40% too narrow, by our tests, and can be under half the real one."], "on_the_method": {"known_error": "This sort of defect wasn't checked systematically, but donors' levels deeper than 0.1 eV were 0.3 eV from measured ones on average, and anion vacancies' 0.5 eV."}}, "run_times": {"this_property": ["Our DFT code, r²SCAN single point, 2 runs (10 atoms): 11 s (36 k-points) and 25 s (144 k-points) on 4 vCPUs (AMD EPYC).", "Our DFT code, r²SCAN single point with band energies, 3 runs (10 atoms, 36 k-points): from 12 s (bands at 35 k-points) to 18 s (bands at 66 k-points) on 4 vCPUs (AMD EPYC), summing to 42 s.", "Our DFT code, HSE06 single point with band energies (10 atoms, 80 k-points, bands at 6 k-points): 5.1 min on 16 vCPUs (Intel Xeon).", "Our DFT code, r²SCAN single point with band energies (10 atoms, 135 k-points, bands at 4 k-points): 14 s on 4 vCPUs (Intel Xeon).", "Our DFT code, r²SCAN DFPT Γ-point phonons, permittivity and Born charges with their ground state (10 atoms, 135 k-points, 600-point k-mesh for the density and further k-points of its own for the field's response): 2.2 min on 16 vCPUs (Intel Xeon).", "pydefect, finite-size charge corrections, 28 runs: 2 to 3 s each on 4 vCPUs, summing to 62 s.", "Its runs, timed or not, include those on the perfect crystal, and the semilocal search for the defect's structures."]}}